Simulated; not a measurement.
{"formula": "WMo", "space_group": "P4/nmm", "property": "electric field gradients and quadrupole couplings", "method": {"name": "r²SCAN", "program": "dft", "known_error": "In our tests on 74 crystals, 83 quadrupole couplings of various elements lay typically 10% from the measured ones, and within 25% four times in five, though small ones can be far off."}, "notes": ["The gradients are for atoms at rest. Vzz is the tensor's principal value of largest size. A coupling is the size of eQVzz/h, for the isotope's tabulated quadrupole moment Q (Stone, IAEA, INDC(NDS)-0833, 2021).", "Spin–orbit coupling is left out, which can move the gradients at and beside W. In our tests it moved some heavy elements' by next to nothing, and Bi's in Bi₂Se₃ by over half.", "We haven't compared a gradient at W with measurement, so the known error doesn't cover it."], "caution": "Some of these results are doubtful; see the notes after them.", "values": {"sites": {"W": {"Vzz_1e21_V_per_m2": -1.87, "asymmetry": 0.0}, "Mo": {"Vzz_1e21_V_per_m2": 0.85, "asymmetry": 0.0, "Vzz_axis": "along c", "isotope": "95Mo", "quadrupole_coupling_size_MHz": 0.45, "highest_NQR_line_MHz": 0.135}}}, "structure": {"origin_choice": 2, "cell": {"a": 3.16, "c": 6.319}, "sites": [["W", "2c", 0.25, 0.25, 0.1259], ["Mo", "2c", 0.25, 0.25, 0.6245]], "relaxed_in": "r²SCAN", "starting_structure": "a calculated one from the Alexandria database"}, "ground_state": {"method": "r²SCAN", "program": "dft", "energy_above_hull_meV_per_atom": 7, "magnetic_order": "none"}, "notes_on_the_results": {"notes": ["By Löwdin's projections, Mo's d orbitals hold 5.27 electrons, and dxy + dx²−y² − (dxz + dyz)/2 − dz² is +0.02, with z along the axis of Vzz. These counts move charge from anions to cations, so they compare only between sites with like neighbours, and to about 0.03 electron. A positive imbalance makes Vzz more positive, but uneven p orbitals, which aren't counted, often outweigh it.", "At W, a coarser mesh of k-points may change the gradient by up to a quarter, or by 0.04 × 10²¹ V/m² where it is small.", "The remaining notes are on the crystal's structure and ground state.", "The crystal lies 7 meV per atom above another structure of this formula, one from OQMD in space group Pm-3m."]}, "run_times": {"this_property": ["r²SCAN single point with electric field gradients (4 atoms, 15,552 k-points): 14 s on 16 vCPUs (AMD EPYC).", "r²SCAN single point with electric field gradients (4 atoms, 5,832 k-points): 18 s on 4 vCPUs (AMD EPYC).", "r²SCAN single point (4 atoms, 3,150 k-points): 16 s on 4 vCPUs (AMD EPYC).", "Together these used 6.0 vCPU-minutes."]}}